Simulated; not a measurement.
{"formula": "Zr4NbPd3", "space_group": "P4/mmm", "property": "Bader charges", "method": {"name": "r²SCAN, with Bader's analysis of the density", "program": "our DFT code", "known_error": "In our tests on over 100 crystals, our DFT code's and VASP's mean charges of an element differed by 0.01 e in the median, and by about 0.3 e at most, in perchlorates, where our DFT code's match a calculation with all the electrons."}, "notes": ["Sites are numbered by element in the order of the structure's list, and are given only where an element's atoms differ by 0.05 e or more.", "A Bader charge is not an oxidation state: in a salt it's usually smaller, and in an alloy it also counts how the atoms share the space.", "Our own script averages the atoms' charges, and gives any maximum of the density on a bond between two like atoms of a non-metal or metalloid to those atoms.", "Electrons between the atoms, as in an electride, count as an atom's unless the density has a maximum there."], "caution": "The crystal's structure or ground state is in some doubt; see the notes after the results.", "structure": {"cell": {"a": 3.439, "c": 12.82}, "sites": [["Zr", "2g", 0, 0, 0.1289], ["Zr", "2g", 0, 0, 0.3802], ["Nb", "1c", 0.5, 0.5, 0], ["Pd", "1d", 0.5, 0.5, 0.5], ["Pd", "2h", 0.5, 0.5, 0.2611]], "relaxed_in": "r²SCAN", "starting_structure": "a calculated one from the Alexandria database"}, "values": {"mean_charges_e": {"Zr": 1.26, "Nb": -0.66, "Pd": -1.47}, "charges_of_unlike_sites_e": {"Zr1": 1.03, "Zr2": 1.5}, "mean_basin_volumes_Å3": {"Zr": 15.4, "Nb": 22.3, "Pd": 22.6}}, "ground_state": {"method": "r²SCAN", "program": "our DFT code", "energy_above_hull_meV_per_atom": 91, "magnetic_order": "antiferromagnetic"}, "notes_on_the_results": {"notes": ["The remaining notes are on the crystal's structure and ground state.", "DFT often gives a metal weak moments that the real one lacks, so this one's may not be real."]}, "run_times": {"this_property": ["Our DFT code, r²SCAN single point with Bader charges (16 atoms, 288 k-points, spin-polarised): 60 s on 16 vCPUs (AMD EPYC)."]}}